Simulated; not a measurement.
{"reaction": "[Mg(H₂O)₆]²⁺ + C₂H₄O₇P₂⁴⁻ ⇌ [Mg(C₂H₄O₇P₂)(H₂O)₄]²⁻ + 2 H₂O", "what": "Binding of C₂H₄O₇P₂⁴⁻, to give Mg(II) with 1 × 1-hydroxyethane-1,1-diphosphonate, at a net charge of −2", "ligand": {"name": "1-hydroxyethane-1,1-diphosphonate", "as_a_neutral_molecule": "C₂H₈O₇P₂", "SMILES_without_its_movable_protons,_and_with_its_donors_numbered": "[O-:1]P([O-:2])(=[O:3])C(C)([O-:7])P([O-:4])([O-:5])=[O:6]"}, "about": "An equilibrium in water at 25 °C and infinite dilution, of the sort that decides what wet etches, cleans and polishes dissolve and keep in solution. A complex here has one central atom, and is given in its lowest form found, with whatever number of bound waters that has. Ions and ligands are crossed to fill series, so many of these species would really precipitate, polymerise or react further, or form too slowly to be seen, and none of that is considered.", "series": ["Binding of C₂H₄O₇P₂⁴⁻, to give M(II) with 1 × 1-hydroxyethane-1,1-diphosphonate, at a net charge of −2", "Binding of L, with a charge of −4, to give Mg(II) with 1 × L, at a net charge of −2", "Binding of C₂H₄O₇P₂⁴⁻, to give Mg(II) with n × 1-hydroxyethane-1,1-diphosphonate, at a net charge of +2 − 4n"], "method": {"solvent": "There are two models of the water, both inside a continuum. The fuller one gives each solute 12 explicit outer waters, beyond any that are bound to its centre. The other has no outer waters. The continuum has no hydrogen bonds, and hydrates small or highly charged ions too weakly, so without outer waters a reaction that neutralises charge is often too favourable by many powers of ten.", "structures": "The learned potential OrbMol-v2, with a cheap continuum and corrections from DFT, searched the number of bound waters, the donors, the protons' places, the shape and the conformation. The lowest forms were then relaxed in B3LYP-D4 by PySCF, in C-PCM water with SMD's radii, with def2-SVP on H to F, def2-TZVP on heavier atoms (less the main groups' f functions), and diffuse functions on N, chalcogens and halogens. They were ranked by their free energy in ωB97M-V, the main method, less 8 kJ/mol for each bound water, which is our estimate of its gain from outer waters. The lowest was given outer waters, as were any close second and any likely form with one or two more bound waters, which may last only among outer ones. The lowest of those was then taken, by that method and the potential's vibrations, or by DFT's own where those were in doubt. It's used in every method. The model with no outer waters uses the form from which that cluster was begun, which needn't be its own lowest. Except under its clusters, a species is described below as it is with no outer waters.", "outer_waters": "The learned potential searched about 250 arrangements of the outer waters on that form, and B3LYP-D4 relaxed the whole of the likeliest cluster in which the solute keeps its protons and ligands. Its vibrations are from one-sided differences of DFT's forces, less the potential's estimate of their anharmonic error. A solute X has the chemical potential of X(H₂O)₁₂, less that of (H₂O)₁₂ at a twelfth of the liquid's concentration. One minimum so stands for the liquid's many arrangements. Bound waters may come off as it relaxes, which leaves more than 12 outer ones, and those further ones are subtracted at water's own chemical potential. The solute's conformation isn't searched again among the waters, so it may keep an inner hydrogen bond that they would really open. A free ligand, or an ion with only water's ligands, usually has the mean of two or three independent searches. Any CCSD(T) value with outer waters is ωB97M-V's, plus what CCSD(T) changes in the reaction without them, in which each proton is for this counted as H₃O⁺ less H₂O. There is none if a species has another form among the waters.", "free_energies": "All methods share the terms for nuclear motion: a rigid rotor with B3LYP-D4's unscaled harmonic vibrations, from differences of its forces, with Grimme's free-rotor entropy for modes under about 100 cm⁻¹. Small imaginary wavenumbers, which waters' nearly free turns often give, count as real. The terms include the spin's multiplicity and the symmetry number, which for a complex and its clusters is that of its donors on the nearest ideal polyhedron, halved if it's chiral and its ligand isn't. A linear complex has the whole molecule's, if that is larger. Other forms, conformers and orbital degeneracy aren't counted. Solutes are at 1 mol/L, and water is the pure liquid.", "energies": "Final energies are single points by PySCF, in the def2-TZVPD basis with density fitting, in SMD's continuum of water at 25 °C, with SMD18's radii for Br and I and at least 2 Å for each metal. Elements past Kr have def2's scalar-relativistic core potentials, and there is no other relativity, no spin–orbit coupling and no counterpoise correction. The second continuum is C-PCM, with 1.2 times the van der Waals radii (1.32 Å for H, and at least 2.4 Å for metals) and no surface tensions. The values in a vacuum are on the same structures. There most ions with two or more negative charges don't bind their last electrons, which only the basis holds in.", "water": "With outer waters, a water molecule's chemical potential is the step from (H₂O)₁₂ to (H₂O)₁₃, by the means of about 16 searches of each. Without them, it's that of one molecule in the continuum, at 55.34 mol/L.", "properties": "Charges, spins and Wiberg's bond orders are of ωB97M-V's orbitals in SMD, in intrinsic atomic orbitals that are built on the free atoms' Hartree–Fock orbitals. The frontier levels are that calculation's too, where the lowest empty one is often a diffuse state, and the dipole is about the centre of mass.", "tests": "Of 464 species that were searched again with twice the starts, 13 came out over 14 kJ/mol lower with outer waters, which is 2.5 powers of ten in a constant, and 13 as much higher. The largest fall was 25 kJ/mol. Of 925 searches of outer waters on ions that had several, 1 ended over 25 kJ/mol above their middle one, or the lower of two. Such a stray is left out, but wouldn't be noticed in a complex with a ligand, which nearly always has only one. In 189 reactions with no outer waters, ωB97M-V/def2-QZVPPD was 2.9 kJ/mol from the main method on average (4.2% of their free energies' mean size). In 189 reactions with no outer waters, ωB97M-V by Psi4 was 0.9 kJ/mol from the main method on average (1.3% of their free energies' mean size).", "runs": "The runs below include those on rival forms, whose warnings needn't apply to the forms that are used."}, "results": [{"model": "with 12 outer waters", "equation": "[Mg(H₂O)₆]²⁺ + C₂H₄O₇P₂⁴⁻ ⇌ [Mg(C₂H₄O₇P₂)(H₂O)₄]²⁻ + 2 H₂O", "known_error": "Against 553 binding constants that were measured, or follow from measured constants, ωB97M-V's values with 12 outer waters were 2.5 powers of ten off on average (50% of their mean size), with a mean error of +1.8. The other methods' average misses were: PBE0-D3(BJ) 3.3, r²SCAN-D4 2.9, CCSD(T) 2.5 (on 131). Between like-charged cases that differ only in the ion or the ligand, the 2741 changes were off by 67% of their measured mean size, and 92% of the 1754 of a power of ten or more had the right sign. Within one oxidation state, the 2708 changes were off by 67% of their measured mean size, and 92% of the 1736 of a power of ten or more had the right sign. The check of ωB97M-V, whose marks were 2 powers of ten, 50% and 85%, was missed. For the 172 with a ligand that we class, like this one, as binding by two donors, the mean error was +2.3, with a standard deviation of 1.8. For the 20 with this case's charges, the mean error was +9.3, with a standard deviation of 4.6. For the 8 with this ion, the mean error was +4.2, with a standard deviation of 4.9. For the 5 with this ligand, the mean error was +2.5, with a standard deviation of 1.8.", "scatter": "Independent searches of one solute's outer waters scatter by about 6 kJ/mol, which here is a standard deviation of about 1.3 in the value.", "log₁₀ K of binding": {"ωB97M-V": 10.4, "PBE0-D3(BJ)": 12.6, "r²SCAN-D4": 11.1}, "agreement": "The 3 methods agree in sign, and span 2.2, or 21% of ωB97M-V's value. They share the structures and the model of the water, whose errors aren't in that spread."}, {"model": "with no outer waters", "equation": "[Mg(H₂O)₆]²⁺ + C₂H₄O₇P₂⁴⁻ ⇌ [Mg(C₂H₄O₇P₂)(H₂O)₄]²⁻ + 2 H₂O", "known_error": "Against 553 binding constants that were measured, or follow from measured constants, ωB97M-V's values with no outer waters were 9.3 powers of ten off on average (185% of their mean size), with a mean error of +9.3. The other methods' average misses were: PBE0-D3(BJ) 10.0, r²SCAN-D4 10.1, LC-ωPBE-D3(BJ) 10.4, CCSD(T) 9.1 (on 188). Between like-charged cases that differ only in the ion or the ligand, the 2741 changes were off by 121% of their measured mean size, and 93% of the 1754 of a power of ten or more had the right sign. Within one oxidation state, the 2708 changes were off by 120% of their measured mean size, and 93% of the 1736 of a power of ten or more had the right sign. The check of ωB97M-V, whose marks were 2 powers of ten, 50% and 85%, was missed. For the 172 with a ligand that we class, like this one, as binding by two donors, the mean error was +9.8, with a standard deviation of 4.6. For the 20 with this case's charges, the mean error was +22.1, with a standard deviation of 4.2. For the 8 with this ion, the mean error was +10.5, with a standard deviation of 6.7. For the 5 with this ligand, the mean error was +17.5, with a standard deviation of 4.3.", "log₁₀ K of binding": {"ωB97M-V": 25.3, "PBE0-D3(BJ)": 27.1, "r²SCAN-D4": 26.5, "LC-ωPBE-D3(BJ)": 26.7}, "agreement": "The 4 methods agree in sign, and span 1.8, or 7% of ωB97M-V's value. They share the structures and the model of the water, whose errors aren't in that spread.", "in_another_continuum": {"ωB97M-V in C-PCM": 39.7}}], "free_energy's_parts_kJ_per_mol": {"ωB97M-V energy in a vacuum": -2999.4, "ωB97M-V SMD solvation": 2845.0, "B3LYP-D4 nuclear motion, with spin and symmetry": 10.0, "total with no outer waters": -144.4, "ωB97M-V change to the model with outer waters": 84.8, "total with 12 outer waters": -59.6}, "second_search": {"about": "The species were searched again, with twice the starts and other random numbers, and their outer waters once more. The record's other values are the first search's.", "equation": "[Mg(H₂O)₆]²⁺ + C₂H₄O₇P₂⁴⁻ ⇌ [Mg(C₂H₄O₇P₂)(H₂O)₄]²⁻ + 2 H₂O", "ωB97M-V's log₁₀ K of binding": {"with 12 outer waters": 13.0, "with no outer waters": 25.4}, "ωB97M-V_free_energy_above_the_first_search's_form_with_no_outer_waters_kJ_per_mol": {"[Mg(H₂O)₆]²⁺": 1.6, "C₂H₄O₇P₂⁴⁻": 0.1, "[Mg(C₂H₄O₇P₂)(H₂O)₄]²⁻": 1.2}}, "species": [{"species": "[Mg(H₂O)₆]²⁺", "spin": "singlet", "coordination_number": 6, "shape": "octahedral", "bonds_to_the_centre": [{"donor": "H₂O", "B3LYP-D4_lengths_Å": [2.085, 2.085, 2.086, 2.086, 2.086, 2.086], "ωB97M-V_bond_orders": [0.09, 0.09, 0.09, 0.09, 0.09, 0.09]}], "ωB97M-V_charges_e": {"Mg": 1.67, "H₂O, on average": 0.06}, "most_positive_proton": {"on": "O", "ωB97M-V_charge_e": 0.436, "B3LYP-D4_bond_length_Å": 0.97}, "ωB97M-V_levels_eV": {"highest filled": -12.231, "lowest empty": 0.372}, "ωB97M-V_dipole_D": 0.16, "ωB97M-V_SMD_solvation_energy_kJ_per_mol": -878.1, "B3LYP-D4_zero_point_energy_kJ_per_mol": 380.1, "B3LYP-D4_symmetric_stretch_of_the_bonds_to_the_centre_cm⁻¹": 332, "symmetry_number": 24, "searched": {"relaxations by the learned potential": 264, "constitutions ranked by DFT": 9, "forms that DFT began to relax": 6}, "other_forms": [{"form": "[Mg(H₂O)₅]²⁺", "spin": "singlet", "shape": "trigonal bipyramidal", "donors": {"H₂O": 5}, "free_energy_above_it_with_no_outer_waters_kJ_per_mol": {"ωB97M-V": 18.7, "PBE0-D3(BJ)": 16.6, "r²SCAN-D4": 20.1, "LC-ωPBE-D3(BJ)": 15.7}}], "its_clusters_with_outer_waters": [{"hydrogen_bonds_given_to_the_outer_waters": 10, "hydrogen_bonds_taken_from_them": 3, "ωB97M-V_charge_on_them_e": 0.54, "B3LYP-D4_bonds_to_the_centre_Å": {"H₂O": [2.044, 2.091, 2.097, 2.108, 2.116, 2.134]}, "ωB97M-V_chemical_potential_less_that_with_no_outer_waters_kJ_per_mol": -10.9}, {"hydrogen_bonds_given_to_the_outer_waters": 11, "hydrogen_bonds_taken_from_them": 4, "ωB97M-V_charge_on_them_e": 0.52, "B3LYP-D4_bonds_to_the_centre_Å": {"H₂O": [2.077, 2.101, 2.101, 2.102, 2.118, 2.119]}, "ωB97M-V_chemical_potential_less_that_with_no_outer_waters_kJ_per_mol": -5.4}, {"hydrogen_bonds_given_to_the_outer_waters": 11, "hydrogen_bonds_taken_from_them": 4, "ωB97M-V_charge_on_them_e": 0.55, "B3LYP-D4_bonds_to_the_centre_Å": {"H₂O": [2.08, 2.086, 2.103, 2.107, 2.119, 2.124]}, "ωB97M-V_chemical_potential_less_that_with_no_outer_waters_kJ_per_mol": -5.2}]}, {"species": "C₂H₄O₇P₂⁴⁻", "spin": "singlet", "the_ligands'_movable_protons_are_on": {"alcohol O": 1}, "most_positive_proton": {"on": "O", "ωB97M-V_charge_e": 0.375, "B3LYP-D4_bond_length_Å": 0.977}, "ωB97M-V_most_negative_donor's_charge_e": -1.23, "ωB97M-V_levels_eV": {"highest filled": -8.536, "lowest empty": 1.24}, "ωB97M-V_dipole_D": 9.44, "ωB97M-V_SMD_solvation_energy_kJ_per_mol": -3119.6, "B3LYP-D4_zero_point_energy_kJ_per_mol": 216.3, "symmetry_number": 1, "searched": {"relaxations by the learned potential": 264, "constitutions ranked by DFT": 2, "forms that DFT began to relax": 5}, "its_clusters_with_outer_waters": [{"hydrogen_bonds_given_to_the_outer_waters": 0, "hydrogen_bonds_taken_from_them": 15, "ωB97M-V_charge_on_them_e": -1.2, "ωB97M-V_chemical_potential_less_that_with_no_outer_waters_kJ_per_mol": -110.8}, {"hydrogen_bonds_given_to_the_outer_waters": 0, "hydrogen_bonds_taken_from_them": 14, "ωB97M-V_charge_on_them_e": -1.15, "ωB97M-V_chemical_potential_less_that_with_no_outer_waters_kJ_per_mol": -105.7}, {"hydrogen_bonds_given_to_the_outer_waters": 0, "hydrogen_bonds_taken_from_them": 15, "ωB97M-V_charge_on_them_e": -1.21, "ωB97M-V_chemical_potential_less_that_with_no_outer_waters_kJ_per_mol": -111.9}]}, {"species": "[Mg(C₂H₄O₇P₂)(H₂O)₄]²⁻", "spin": "singlet", "coordination_number": 6, "shape": "octahedral", "opposite_each_other": ["H₂O and H₂O", "H₂O and phosphoryl O of C₂H₄O₇P₂", "H₂O and phosphoryl O of C₂H₄O₇P₂"], "bonds_to_the_centre": [{"donor": "phosphoryl O of C₂H₄O₇P₂", "B3LYP-D4_lengths_Å": [2.032, 2.036], "ωB97M-V_bond_orders": [0.11, 0.11]}, {"donor": "H₂O", "B3LYP-D4_lengths_Å": [2.117, 2.119, 2.126, 2.13], "ωB97M-V_bond_orders": [0.09, 0.09, 0.08, 0.08]}], "ωB97M-V_charges_e": {"Mg": 1.64, "C₂H₄O₇P₂": -3.59, "H₂O, on average": -0.01}, "the_ligands'_movable_protons_are_on": {"alcohol O": 1}, "most_positive_proton": {"on": "O", "ωB97M-V_charge_e": 0.43, "B3LYP-D4_bond_length_Å": 0.97}, "ωB97M-V_levels_eV": {"highest filled": -9.028, "lowest empty": 0.613}, "ωB97M-V_dipole_D": 27.52, "ωB97M-V_SMD_solvation_energy_kJ_per_mol": -1091.2, "B3LYP-D4_zero_point_energy_kJ_per_mol": 481.8, "symmetry_number": 2, "searched": {"relaxations by the learned potential": 924, "constitutions ranked by DFT": 90, "forms that DFT began to relax": 24}, "other_forms": [{"form": "[Mg(C₂H₄O₇P₂)(H₂O)₃]²⁻", "spin": "singlet", "shape": "square pyramidal", "donors": {"phosphoryl O of C₂H₄O₇P₂": 2, "H₂O": 3}, "the_ligands'_movable_protons_are_on": {"alcohol O": 1}, "free_energy_above_it_with_no_outer_waters_kJ_per_mol": {"ωB97M-V": 10.7, "PBE0-D3(BJ)": 6.6, "r²SCAN-D4": 11.5, "LC-ωPBE-D3(BJ)": 7.1}}, {"form": "[Mg(C₂H₅O₇P₂)(OH)(H₂O)]²⁻", "spin": "singlet", "shape": "tetrahedral", "donors": {"phosphoryl O of C₂H₅O₇P₂": 2, "OH": 1, "H₂O": 1}, "the_ligands'_movable_protons_are_on": {"phosphoryl O": 1, "alcohol O": 1}, "free_energy_above_it_with_no_outer_waters_kJ_per_mol": {"ωB97M-V": 25.0, "PBE0-D3(BJ)": 19.7, "r²SCAN-D4": 31.7, "LC-ωPBE-D3(BJ)": 18.5}}], "B3LYP-D4_harmonic_wavenumbers_cm⁻¹": "33 68 80 97 120 127 130 143 151 167 178 181 207 218 220 236 245 253 267 272 278 283 299 303 317 327 333 351 368 381 397 416 432 440 472 475 476 487 514 532 546 549 586 592 636 782 902 932 970 983 1010 1026 1038 1062 1075 1094 1097 1142 1328 1374 1437 1440 1569 1576 1596 1604 2774 2863 3028 3107 3129 3586 3762 3767 3817 3819 3838 3842", "B3LYP-D4_atoms_Å": "Mg 0.000 0.000 0.000; O -0.935 1.727 -0.524; P -1.742 1.852 -1.832; O -2.753 0.699 -1.930; O -2.357 3.236 -2.011; C -0.556 1.717 -3.282; C -1.236 1.009 -4.460; O -0.224 3.070 -3.684; P 1.032 0.852 -2.826; O 0.602 -0.325 -1.918; O 1.702 0.382 -4.106; O 1.891 1.855 -2.033; H -2.215 1.465 -4.677; H -0.607 1.093 -5.358; H -1.395 -0.059 -4.250; O 1.735 1.137 0.433; O -1.825 -1.043 -0.248; O 0.948 -1.829 0.540; O -0.522 0.201 2.051; H -0.945 3.626 -3.324; H 1.907 1.488 -0.509; H 2.526 0.634 0.676; H -1.757 -1.921 -0.650; H -2.290 -0.456 -0.933; H 1.342 -1.914 1.422; H 1.628 -2.142 -0.077; H -1.054 -0.492 2.473; H 0.175 0.418 2.690", "its_clusters_with_outer_waters": [{"hydrogen_bonds_given_to_the_outer_waters": 3, "hydrogen_bonds_taken_from_them": 9, "ωB97M-V_charge_on_them_e": -0.51, "B3LYP-D4_bonds_to_the_centre_Å": {"phosphoryl O of C₂H₄O₇P₂": [2.047, 2.077], "H₂O": [2.103, 2.109, 2.118, 2.137]}, "ωB97M-V_chemical_potential_less_that_with_no_outer_waters_kJ_per_mol": -49.9}], "the_first_cluster's_B3LYP-D4_atoms_Å": "Mg 0.000 0.000 0.000; O -0.686 1.865 -0.494; P -1.609 2.129 -1.702; O -2.779 1.136 -1.682; O -2.029 3.591 -1.797; C -0.632 1.846 -3.272; C -1.564 1.357 -4.387; O -0.060 3.116 -3.655; P 0.770 0.652 -3.017; O 0.250 -0.406 -2.021; O 1.113 0.041 -4.374; O 1.951 1.425 -2.408; H -2.439 2.018 -4.476; H -1.025 1.361 -5.345; H -1.921 0.336 -4.194; O 1.948 0.801 0.102; O -1.981 -0.748 -0.057; O 0.738 -1.940 0.510; O -0.282 0.311 2.061; H -0.644 3.797 -3.272; H 2.127 1.050 -0.858; H 2.627 0.168 0.412; H -2.076 -1.628 -0.452; H -2.421 -0.109 -0.698; H 0.156 -2.518 1.026; H 0.993 -2.450 -0.312; H -0.882 -0.304 2.507; H 0.505 0.402 2.654; O 4.018 -1.903 -2.084; H 3.869 -1.665 -3.039; H 3.990 -1.059 -1.609; O 2.212 2.897 1.880; H 2.199 2.224 1.161; H 1.308 3.289 1.820; O 2.016 0.714 3.466; H 2.150 1.606 3.048; H 2.030 0.853 4.425; O 2.424 1.815 -6.007; H 1.899 1.165 -5.473; H 2.753 2.440 -5.322; O 3.282 3.277 -3.777; H 4.222 3.106 -3.622; H 2.798 2.594 -3.231; O 3.356 -1.440 -4.652; H 2.521 -0.911 -4.540; H 3.915 -0.889 -5.242; O -0.375 3.753 1.389; H -1.000 3.534 2.096; H -0.536 3.065 0.686; O -5.037 1.409 -3.067; H -4.197 1.289 -2.540; H -5.754 1.279 -2.429; O 4.658 0.310 -6.428; H 3.878 0.917 -6.325; H 5.401 0.789 -6.031; O 1.395 -2.841 -1.894; H 0.954 -1.983 -2.125; H 2.354 -2.614 -1.925; O 3.188 -1.167 1.701; H 2.365 -1.595 1.384; H 2.881 -0.579 2.424; O -4.271 4.141 -3.260; H -3.442 3.990 -2.740; H -4.675 3.248 -3.276"}], "run_times": ["a search by a learned potential (OrbMol-v2, with a cheap continuum), with single points by B3LYP-D4 in C-PCM water in PySCF, 2 runs (3 to 22 atoms): 18 to 225 s each on 8 vCPUs (AMD EPYC).", "relaxation of the likeliest forms by B3LYP-D4 in C-PCM water, in PySCF, 6 runs (15 to 22 atoms): 97 to 416 s each on 8 vCPUs (AMD EPYC, Intel Xeon).", "a search by a learned potential (OrbMol-v2, with a cheap continuum), with single points and forces by B3LYP-D4 in C-PCM water in PySCF (22 atoms): 144 s on 8 vCPUs (Intel Xeon).", "relaxation of the likeliest forms by B3LYP-D4 in C-PCM water, in PySCF (3 atoms): 17 s on 4 vCPUs (AMD EPYC).", "vibrations by B3LYP-D4 in C-PCM water, in PySCF (3 atoms): 5 s on 4 vCPUs (AMD EPYC).", "def2-TZVPD single points in PySCF, in four functionals in SMD water, and in ωB97M-V also in C-PCM and a vacuum, 17 runs (3 to 22 atoms): 11 to 1,388 s each on 4 vCPUs (AMD EPYC, Intel Xeon).", "vibrations by B3LYP-D4 in C-PCM water, in PySCF, 12 runs (15 to 28 atoms): 105 to 1,689 s each on 16 vCPUs (AMD EPYC, Intel Xeon).", "a search of outer waters by a learned potential (OrbMol-v2, with a cheap continuum), 10 runs (51 to 64 atoms): 739 to 1,674 s each on 32 vCPUs (AMD EPYC, Intel Xeon).", "relaxation with outer waters by B3LYP-D4 in C-PCM water, in PySCF, 8 runs (51 to 55 atoms): 471 to 1,481 s each on 16 vCPUs (AMD EPYC, Intel Xeon).", "vibrations with outer waters by B3LYP-D4 in C-PCM water, in PySCF, 24 runs (51 to 64 atoms): 1,605 to 4,681 s each on 32 vCPUs (AMD EPYC, Intel Xeon).", "def2-TZVPD single points in PySCF, in three functionals in SMD water, 4 runs (55 atoms): 853 to 1,024 s each on 16 vCPUs (AMD EPYC, Intel Xeon).", "a search by a learned potential (OrbMol-v2, with a cheap continuum), with single points by B3LYP-D4 in C-PCM water in PySCF, 5 runs (15 to 31 atoms): 89 to 685 s each on 16 vCPUs (AMD EPYC, Intel Xeon).", "def2-TZVPD single points in PySCF, in three functionals in SMD water, 6 runs (51 to 64 atoms): 578 to 1,386 s each on 32 vCPUs (AMD EPYC, Intel Xeon).", "relaxation of the likeliest forms by B3LYP-D4 in C-PCM water, in PySCF, 6 runs (28 to 31 atoms): 579 to 1,565 s each on 16 vCPUs (AMD EPYC, Intel Xeon).", "a search by a learned potential (OrbMol-v2, with a cheap continuum), with single points and forces by B3LYP-D4 in C-PCM water in PySCF, 5 runs (22 to 31 atoms): 203 to 1,979 s each on 16 vCPUs (AMD EPYC, Intel Xeon).", "def2-TZVPD single points in PySCF, in four functionals in SMD water, and in ωB97M-V also in C-PCM and a vacuum, 16 runs (25 to 28 atoms): 572 to 1,380 s each on 8 vCPUs (AMD EPYC, Intel Xeon).", "relaxation with outer waters by B3LYP-D4 in C-PCM water, in PySCF, 2 runs (64 atoms): 1,276 to 1,842 s each on 32 vCPUs (AMD EPYC, Intel Xeon)."]}